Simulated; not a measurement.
{"formula": "La4GaSiN", "space_group": "Cmcm", "property": "plasma frequency and Fermi velocity", "method": {"name": "r²SCAN", "program": "The DFT code and BoltzTraP2 26.3.1", "known_error": "In our tests on 28 metals, its plasma frequencies missed the measured ones by 13% in the median and were mostly too high, most of all in the magnets Fe and FeSn, at 1.7 and 2.6 times the measured."}, "notes": ["BoltzTraP2 interpolated the bands from 662 irreducible k-points. The sums over the Fermi surface are at 300 K, without spin–orbit coupling. The plasma frequency is Drude's, unscreened. All electrons are taken to have one mean free path λ, which isn't calculated. Correlations that make electrons heavier are left out."], "values": {"plasma_frequency_eV": 1.74, "rms_fermi_velocity_1e5_m_per_s": 2.52, "resistivity_times_mean_free_path_1e-16_ohm_m2": 43.8, "lowest_plasma_frequency_eV": 1.68, "highest_plasma_frequency_eV": 1.83, "resistivity_times_mean_free_path_along_best_axis_1e-16_ohm_m2": 40.9, "resistivity_times_mean_free_path_along_worst_axis_1e-16_ohm_m2": 46.6}, "structure": {"cell": {"a": 6.909, "b": 16.365, "c": 6.92}, "sites": [["La", "4c", 0, 0.069, 0.25], ["La", "4c", 0, 0.4221, 0.25], ["La", "8d", 0.25, 0.25, 0], ["Ga", "4c", 0, 0.6153, 0.25], ["Si", "4c", 0, 0.8862, 0.25], ["N", "4c", 0, 0.2709, 0.25]], "relaxed_in": "r²SCAN", "starting_structure": "a calculated one from the Alexandria database"}, "ground_state": {"method": "r²SCAN", "program": "dft", "energy_above_hull_meV_per_atom": 76, "magnetic_order": "none"}, "notes_on_the_results": {"notes": ["The plasma frequency is 1.83 eV along b, 1.72 along a and 1.68 along c, with a root mean square of 1.74. On their own k-mesh, these sums have 0.51 states per eV and atom at the Fermi level.", "The resistivity times λ is 40.9 × 10⁻¹⁶ Ω m² along b, 44.1 along a and 46.6 along c, with a harmonic mean of 43.8."]}, "run_times": {"this_property": ["r²SCAN single point with band energies, 7 runs (14 atoms, 120 k-points): from 15 s (bands at 240 k-points) to 1.7 min (bands at 662 k-points) on 16 vCPUs, summing to 5.0 min.", "BoltzTraP2, band interpolation and Boltzmann transport, 4 runs (14 atoms, 6 bands): from 2 s (42 irreducible k-points) to 5 s (662 irreducible k-points) on 4 vCPUs (Intel Xeon), summing to 12 s.", "Together these used 80 vCPU-minutes."]}}